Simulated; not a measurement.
{"material": "amorphous Ta₅₈Si₂₅Hf₁₇ oxide", "nominal_atomic_percent": {"Hf": 5.17, "O": 69.6, "Si": 7.6, "Ta": 17.63}, "how_its_cells_were_made": "The learned potential PET-MAD-S 1.6 cooled 6 melts of about 102 atoms (starting temperature 4300 to 4500 K) at 95 to 99 K/ps, with its pressure corrected to DFT's, to 45% of their starting temperature, and then to 300 K in a few ps. VASP, in r²SCAN+rVV10 without spin, then relaxed each glass's atoms and volume at 0 K. Springs kept the hot anions from pairing. So fast a quench leaves more disorder than a real glass has, and the composition may really crystallise or unmix.", "cell": "Number 4 of 6. One cell's values scatter about the glass's.", "atoms_in_the_cell": {"Hf": 5, "O": 71, "Si": 8, "Ta": 18}, "structure": {"method": "A learned potential's quench, last relaxed in r²SCAN+rVV10 by our DFT code.", "cubic_cell_side_angstrom": 11.452, "positions_angstrom": {"Hf": [[6.15, 4.62, 6.85], [3.31, 11.38, 3.64], [4.57, 7.35, 1.67], [6.01, 9.11, 10.35], [0.66, 3.95, 1.6]], "O": [[2.17, 4.15, 6.44], [9.4, 9.31, 2.86], [9.86, 10.0, 6.0], [11.12, 5.23, 6.66], [7.13, 5.34, 8.47], [7.45, 11.13, 5.63], [1.8, 6.73, 4.93], [1.15, 4.02, 8.65], [9.95, 11.38, 10.14], [8.2, 1.52, 2.21], [2.81, 7.39, 2.59], [5.24, 0.47, 4.73], [5.7, 5.81, 2.24], [7.03, 10.92, 2.89], [6.49, 1.04, 11.45], [0.53, 8.52, 6.42], [5.54, 9.46, 6.22], [3.51, 1.89, 9.73], [2.9, 10.66, 8.06], [8.34, 10.78, 0.61], [0.31, 6.15, 2.74], [1.23, 11.18, 11.21], [4.73, 10.69, 10.15], [8.87, 0.91, 7.61], [1.43, 6.49, 10.52], [8.73, 6.44, 3.27], [7.56, 7.87, 9.81], [4.56, 3.61, 7.62], [5.83, 3.11, 5.23], [2.34, 4.74, 0.83], [3.02, 1.83, 4.37], [9.62, 3.42, 7.71], [9.83, 7.58, 5.08], [7.04, 8.35, 4.24], [8.18, 1.91, 5.27], [4.5, 9.65, 3.65], [10.18, 7.44, 0.94], [10.8, 0.04, 1.49], [11.2, 8.61, 10.29], [0.43, 8.46, 3.4], [8.57, 5.31, 6.22], [3.19, 8.3, 6.57], [1.69, 6.46, 7.57], [10.32, 3.29, 2.31], [4.96, 8.19, 8.94], [7.25, 10.56, 9.48], [9.78, 6.13, 9.49], [11.03, 4.97, 0.23], [4.78, 6.09, 6.84], [7.78, 3.96, 3.39], [2.44, 1.67, 7.4], [1.03, 2.08, 1.04], [8.32, 2.16, 9.77], [9.81, 0.65, 3.93], [3.37, 4.72, 9.84], [10.16, 3.47, 5.04], [0.41, 10.67, 8.22], [7.14, 7.43, 6.81], [7.07, 2.77, 7.46], [1.28, 3.87, 3.55], [4.52, 0.37, 2.03], [5.46, 0.71, 7.55], [3.9, 6.7, 11.45], [9.63, 7.97, 7.64], [4.02, 4.59, 3.95], [2.23, 10.87, 5.34], [6.43, 5.61, 4.89], [5.7, 2.77, 2.34], [11.3, 0.87, 6.23], [5.65, 8.71, 0.77], [1.82, 11.33, 2.38]], "Si": [[8.48, 2.39, 8.18], [9.84, 4.3, 6.36], [0.91, 0.49, 1.2], [2.74, 5.65, 11.03], [1.44, 7.18, 3.39], [1.8, 7.52, 6.35], [1.08, 4.98, 7.37], [10.36, 8.5, 6.33]], "Ta": [[6.14, 10.02, 4.49], [1.54, 0.13, 6.87], [10.23, 7.55, 2.8], [7.91, 6.84, 4.97], [6.21, 1.01, 1.83], [9.49, 0.37, 5.86], [4.96, 7.91, 7.13], [5.88, 4.34, 3.4], [0.02, 10.38, 10.0], [4.13, 0.33, 8.82], [2.65, 3.58, 4.66], [3.03, 3.34, 8.59], [6.41, 1.39, 5.96], [8.08, 0.36, 10.47], [9.14, 2.71, 3.54], [8.26, 6.84, 8.5], [9.15, 11.08, 2.31], [11.0, 6.59, 10.84]]}}, "density": {"method": "The volume that VASP's r²SCAN+rVV10 gave after the learned potential's quench.", "known_error": "It was 4% from the measured density (root mean square) in 45 oxide glasses and dense films.", "g_per_cm3": 6.09}, "thermal_conductivity": {"method": "Calculated by the harmonic theory of Allen and Feldman, in r²SCAN+rVV10 without spin, by our plane-wave PAW DFT code. That relaxed the cell's atoms again at its volume, to 0.003 eV/Å, and found its force constants by perturbation theory, at 500 eV and Γ. They were interpolated to 4×4×4 wavevectors, with the long-ranged forces of the Born charges. A mode's diffusivity sums its couplings to the others by the heat flux, and we gave that sum's delta function a Gaussian's standard deviation of 1.1 meV, which is four spacings of the lower half of the modes. The modes have Bose–Einstein statistics, and the structure is frozen at every temperature. Anharmonicity, the long free paths of sound waves, any electrons' heat and a film's interfaces are left out.", "known_error": "It usually reads low, and it failed its check on films. For about 55 bulk oxide glasses at room temperature, it gave a median 0.8 of the measured value, and 0.65 to 1.1 for eight in ten. About a quarter of those were measured as diffusivities, which we multiplied by our own heat capacities. For 19 oxide and nitride films the median was 0.8 too, but that range was 0.5 to 1.6, and it predicted the changes between one laboratory's films no better than assuming none. In–Zn and In–Ga–Zn oxides read 0.45 to 0.75, and no oxide of Hf or Zr could be checked. Other temperatures are nearly unchecked, and the cold values can be much lower still, as Si₃N₄'s was at 100 K.", "cautions": ["Some of these results are doubtful; see the notes after them."], "at_300_k_w_per_m_k": 0.577, "along_x_y_and_z_at_300_k_w_per_m_k": [0.609, 0.602, 0.519], "by_temperature_w_per_m_k": {"100 K": 0.321, "150 K": 0.419, "200 K": 0.486, "250 K": 0.537, "300 K": 0.577, "400 K": 0.631, "500 K": 0.666, "600 K": 0.688}, "notes_on_the_results": {"cautions": ["In this cell, some interpolated modes away from Γ are imaginary, and are left out."]}}, "dielectric_response": {"method": "Perturbation theory in r²SCAN+rVV10 by our DFT code, on a shifted 2×2×2 mesh, with the ions' part from the harmonic modes at Γ. One soft mode can dominate that part in a cell.", "known_error": "These weren't themselves checked against measurements. In 356 oxide cells both constants were a median 2% above those of a method in VASP, whose static constant erred by about 25% against measured oxides. That one was 1.6 to 1.8 times too high for five of nine films with much La or Zr, and only 0.4 to 0.6 of the four highest measured constants, those of Nb₂O₅, SrTa₂O₆, LaLuO₃ and a bismuth borate.", "electronic_dielectric_constant": 3.48, "static_dielectric_constant": 12.8, "mean_born_charges_e": {"Hf": 5.32, "O": -2.21, "Si": 3.71, "Ta": 5.6}}, "run_times": ["r²SCAN+rVV10 relaxation, perturbation theory with a field and Allen–Feldman sums in our DFT code (102 atoms): 871 s on 16 vCPUs (AMD EPYC)."]}